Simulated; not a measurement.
{"formula": "Na2SeS", "space_group": "P-6m2", "property": "orbital make-up of the electronic states", "method": {"name": "r²SCAN, with Löwdin's projections of the states", "program": "our DFT code", "known_error": "In our tests on 61 crystals, our DFT code and VASP agreed within 0.05 eV on a centre and 1 point on a share nine times in ten, but another choice of orbitals often changes a share by 10 to 60% of itself, and typically moves a centre by 0.1 eV, or by 0.3 for an early metal's d and 0.7 for a metal's p."}, "notes": ["Our DFT code projects the states on free atoms' orbitals, made orthogonal by Löwdin's method, and our own script averages over energy, so counts and shares are approximate.", "A shell's centre is the mean energy of the middle 80% of its filled states, over all its element's atoms, and its marks are the means around their 10% and 90% points. Its count includes its share of the bonds, so a formally empty shell has one too.", "Energies are from the valence-band top, and states are counted down to −17 eV. A shell may have gaps between its marks, so its centre is a mean and needn't be a level. Weight in a distant band can pull a mark far out, and the centre too.", "The shares of the highest filled and the lowest empty state are means over any states that are degenerate with them. Those within 0.3 eV can differ, since a flatter band nearby can outweigh that state.", "The rest of the states lies in shells that aren't named, such as most elements' outer s, or in no orbital, as between the atoms. Most metals' empty p shells aren't projected on, so their neighbours' counts and shares take in part of that weight.", "These states are calculated without spin–orbit coupling, which would split Se 4p.", "The remaining notes are on the crystal's structure and ground state.", "The gap in r²SCAN is typically 20 to 30% too narrow, by our tests."], "values": {"filled_shells": {"Se 4p": {"electrons_per_atom": 4.8, "centre_eV": -2.18, "lower_mark_eV": -3.9, "upper_mark_eV": -0.4}, "S 3p": {"electrons_per_atom": 4.8, "centre_eV": -2.63, "lower_mark_eV": -4.9, "upper_mark_eV": -0.6}}, "shares_within_0.3_eV_of_the_valence_band_top_percent": {"Se 4p": 70, "S 3p": 28, "the rest": 2}, "shares_within_0.3_eV_of_the_conduction_band_bottom_percent": {"Se 4p": 49, "S 3p": 20, "the rest": 31}, "shares_of_the_highest_filled_state_percent": {"Se 4p": 72, "S 3p": 27, "the rest": 1}, "shares_of_the_lowest_empty_state_percent": {"Se 4p": 45, "S 3p": 18, "the rest": 37}}, "structure": {"cell": {"a": 4.559, "c": 10.501}, "sites": [["Na", "1a", 0, 0, 0], ["Na", "1d", "1/3", "2/3", 0.5], ["Na", "2i", "2/3", "1/3", 0.2418], ["Se", "2g", 0, 0, 0.3837], ["S", "2h", "1/3", "2/3", 0.1028]], "relaxed_in": "r²SCAN", "starting_structure": "a calculated one from the Open Quantum Materials Database"}, "ground_state": {"method": "r²SCAN", "program": "our DFT code", "energy_above_hull_meV_per_atom": 6, "magnetic_order": "none"}, "run_times": {"this_property": ["Our DFT code, r²SCAN single point with density of states (8 atoms, 147 k-points, 1,176-point k-mesh for the density of states): 6 s on 16 vCPUs (AMD EPYC)."]}}